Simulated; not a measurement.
{"formula": "CeEu2TaO6", "space_group": "P2_1/c", "property": "magnetic ordering temperature, exchange couplings and magnons", "method": {"name": "r²SCAN+U (U = 1 eV on Ce and 5.4 eV on Eu) linear response, with a classical Monte Carlo", "program": "The DFT code and UppASD 6.0.2", "known_error": "In our tests its ordering temperature was within a fifth of the measured one for two antiferromagnetic insulators of Eu, but up to nearly twice it for two ferromagnetic ones and for MnF₂, and 14 to 41% too low for 9 of 12 insulators of 3d elements."}, "notes": ["The spins are turned slightly, with all the electrons free to relax, and the energy is mapped on E = −Σ J e·e over pairs of unit vectors, so a positive J favours parallel spins.", "The response is on a k-mesh of 64 points, with 212 empty bands and a smearing of 0.05 eV.", "The Curie–Weiss temperature is much rougher than an ordering temperature, and can have the wrong sign where couplings compete.", "The model leaves out the spins' dipolar energy, which matters where they order at a few kelvin.", "With a U the couplings and magnons may still be too strong. Classical spins order too low, which can hide that in the temperature.", "The remaining notes are on the crystal's structure and ground state.", "r²SCAN can make the volume of a compound of divalent Eu 5% too small.", "r²SCAN puts europium's filled 4f states too high, so the real gap may be much wider than r²SCAN's.", "With spin–orbit coupling a gap in r²SCAN+U is usually too narrow, so it needn't be nearer the real one than the gap without.", "r²SCAN+U can choose the wrong magnetic order, or give one to a crystal that really has none."], "caution": "Some of these results are doubtful; see the notes after them.", "structure": {"cell": {"a": 5.823, "b": 6.029, "c": 10.151, "beta": 124.7}, "sites": [["Ce", "2a", 0, 0, 0], ["Eu", "4e", 0.2644, 0.0527, 0.7484], ["Ta", "2d", 0.5, 0, 0.5], ["O", "4e", 0.1652, 0.0425, 0.2741], ["O", "4e", 0.2759, 0.6823, 0.0529], ["O", "4e", 0.3883, 0.2254, 0.0636]], "relaxed_in": "r²SCAN+U (U = 1 eV on Ce)", "starting_structure": "a calculated one from the Open Quantum Materials Database"}, "values": {"curie_temperature_K": null}, "ground_state": {"method": "r²SCAN+U", "program": "dft", "energy_above_hull_meV_per_atom": 20, "magnetic_order": "ferromagnetic"}, "notes_on_the_results": {"notes": ["Because of the f moments of Ce, none of the figures below is given as a value.", "In this calculation it is an insulator. Its spins are Ce 1.01 and Eu 6.99 μB, with what they induce around them. Spin–orbit coupling is left out, and the functional describes the f moments of Ce badly, so what follows may be far from the truth.", "The chief couplings in meV, each with the first atom's number of such neighbours: Ce–Eu +1.79 (2 at 3.40 Å), +1.12 (2 at 3.54 Å), +0.78 (2 at 3.67 Å), +0.48 (2 at 3.93 Å); Eu–Eu −0.08 (2 at 4.06 Å), +0.11 (1 at 4.20 Å), +0.15 (2 at 5.61 Å). They are chosen by strength, number and nearness, and the strongest left out is Eu–Eu +0.12 (2 at 5.63 Å).", "All of one atom's couplings add up to: Ce +8.44, Eu +5.05 meV. The model fades them out between 7 and 14 Å, and each sum is of the faded ones, though the chief couplings are given whole.", "In the model this order is stable against every small turn, so no spiral, canting or other order lies lower.", "In a classical Monte Carlo (UppASD) it orders at 17 K, against 25 K in mean field. The Curie–Weiss temperature is +7.8 K for these classical spins.", "Magnons, by UppASD's linear spin-wave theory without anisotropy: their band is 18 meV wide, and the stiffness D of ħω = Dq² is 5.9 meV Å², the geometric mean of three principal values that run from 5.4 to 6.6. That is an exchange stiffness A of 0.24 pJ/m.", "In our tests this response put near neighbours' couplings up to about 4 meV too far in favour of the order that it started from. With couplings as weak as these, that can decide whether the order is stable, and raise its temperature and its magnons' energies and speeds.", "With the same couplings, quantum spins that all had one S would have mean-field and Curie–Weiss temperatures (S + 1)/S times as large as these classical ones. But the model's moments differ in size, and if the real spins do too, no such factor holds.", "The remaining notes are on the crystal's structure and ground state.", "Learned potentials relaxed some other structures of this formula and put them higher, and DFT didn't calculate them, so one may still be lower.", "Going by its formulas, the lowest mixture of competing phases holds more trivalent Eu than the crystal does. r²SCAN binds that ion too weakly, and so puts the crystal too low against that mixture."]}, "run_times": {"this_property": ["r²SCAN+U single point (20 atoms, 60 k-points, spin-polarised, light settings): 73 s on 16 vCPUs (Intel Xeon).", "r²SCAN+U single point with exchange couplings (20 atoms, 64 k-points, spin-polarised): 14 min on 16 vCPUs (Intel Xeon).", "UppASD, classical Heisenberg Monte Carlo temperature scan with the model's ground state and spin waves (6 spins and 710 couplings per cell, supercells of some thousands of spins): 21 s on 16 vCPUs (AMD EPYC).", "Together these used 4.2 vCPU-hours."]}}